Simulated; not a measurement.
{"material": "amorphous Ta₄₃Zr₄₃Y₁₄ oxide", "nominal_atomic_percent": {"O": 68.2, "Ta": 13.67, "Y": 4.45, "Zr": 13.67}, "how_its_cells_were_made": "The learned potential PET-MAD-S 1.6 cooled 6 melts of about 100 atoms (starting temperature 4000 to 4500 K) at 89 to 99 K/ps, with its pressure corrected to DFT's, to 45% of their starting temperature, and then to 300 K in a few ps. VASP, in r²SCAN+rVV10 without spin, then relaxed each glass's atoms and volume at 0 K. Springs kept the hot anions from pairing. So fast a quench leaves more disorder than a real glass has, and the composition may really crystallise or unmix.", "cell": "Number 4 of 6. One cell's values scatter about the glass's.", "atoms_in_the_cell": {"O": 66, "Ta": 13, "Y": 5, "Zr": 13}, "structure": {"method": "A learned potential's quench, last relaxed in r²SCAN+rVV10 by our DFT code.", "cubic_cell_side_angstrom": 10.909, "positions_angstrom": {"O": [[1.12, 10.28, 9.98], [5.46, 8.98, 1.77], [1.76, 6.18, 5.0], [5.24, 8.85, 9.85], [8.31, 10.32, 9.14], [4.05, 7.82, 4.05], [6.24, 4.41, 6.92], [6.81, 4.24, 9.91], [5.87, 1.78, 0.23], [9.97, 8.73, 4.99], [5.32, 6.07, 10.9], [3.87, 4.0, 4.75], [8.39, 5.19, 5.42], [10.18, 8.27, 8.9], [0.14, 3.75, 5.36], [5.2, 5.83, 3.15], [7.75, 7.85, 10.37], [6.6, 9.23, 4.25], [9.35, 3.14, 7.38], [9.88, 10.21, 7.08], [3.52, 3.8, 10.68], [1.18, 4.8, 0.47], [4.61, 2.05, 8.34], [10.59, 5.98, 2.32], [7.82, 1.12, 6.73], [9.13, 5.06, 0.03], [8.12, 0.89, 3.94], [7.37, 6.88, 2.31], [10.76, 6.45, 6.64], [0.12, 1.27, 8.24], [1.14, 6.25, 9.02], [4.67, 1.4, 5.68], [1.42, 10.7, 4.86], [2.94, 10.68, 7.6], [1.3, 7.96, 3.12], [3.96, 10.89, 0.2], [2.83, 7.39, 10.83], [6.0, 10.17, 7.4], [8.54, 2.04, 9.53], [3.58, 5.43, 8.76], [9.75, 9.8, 2.05], [8.42, 5.7, 8.09], [0.72, 3.4, 2.78], [1.92, 4.33, 7.43], [6.55, 3.27, 4.28], [0.28, 7.97, 0.3], [3.91, 6.06, 6.22], [2.64, 5.43, 2.57], [6.83, 4.35, 1.54], [6.53, 6.7, 5.0], [2.8, 2.0, 3.28], [10.47, 1.46, 5.82], [9.3, 2.19, 1.3], [7.61, 10.73, 1.05], [4.57, 3.33, 2.03], [9.02, 4.15, 3.3], [1.68, 2.01, 0.53], [8.05, 8.16, 6.96], [10.67, 0.86, 3.2], [3.09, 7.9, 8.31], [1.09, 8.66, 7.16], [5.91, 7.01, 8.15], [1.92, 1.97, 6.39], [1.68, 10.32, 1.94], [5.39, 0.67, 2.72], [0.26, 3.69, 9.1]], "Ta": [[8.95, 0.68, 2.29], [5.5, 3.57, 0.29], [5.67, 10.79, 1.13], [4.36, 7.17, 9.62], [10.04, 8.14, 6.99], [7.08, 6.02, 6.77], [5.8, 7.88, 3.32], [4.58, 0.54, 7.33], [2.12, 0.23, 0.41], [1.91, 4.64, 9.58], [3.58, 5.91, 4.28], [9.05, 0.93, 8.14], [0.42, 2.98, 7.17]], "Y": [[8.57, 2.8, 5.3], [9.35, 9.16, 10.84], [10.51, 5.7, 4.52], [8.0, 10.12, 5.53], [4.16, 3.82, 6.96]], "Zr": [[1.35, 6.81, 1.54], [6.87, 8.81, 8.68], [7.11, 5.09, 3.6], [0.38, 9.61, 3.49], [10.1, 4.09, 1.62], [1.03, 10.85, 6.8], [8.75, 4.05, 9.2], [2.1, 6.51, 7.02], [7.31, 6.09, 0.42], [4.79, 2.32, 3.84], [1.32, 8.3, 9.45], [2.54, 3.5, 1.74], [1.02, 1.99, 4.31]]}}, "density": {"method": "The volume that VASP's r²SCAN+rVV10 gave after the learned potential's quench.", "known_error": "It was 4% from the measured density (root mean square) in 45 oxide glasses and dense films.", "g_per_cm3": 6.44}, "thermal_conductivity": {"method": "Calculated by the harmonic theory of Allen and Feldman, in r²SCAN+rVV10 without spin, by our plane-wave PAW DFT code. That relaxed the cell's atoms again at its volume, to 0.003 eV/Å, and found its force constants by perturbation theory, at 500 eV and Γ. They were interpolated to 4×4×4 wavevectors, with the long-ranged forces of the Born charges. A mode's diffusivity sums its couplings to the others by the heat flux, and we gave that sum's delta function a Gaussian's standard deviation of 1.2 meV, which is four spacings of the lower half of the modes. The modes have Bose–Einstein statistics, and the structure is frozen at every temperature. Anharmonicity, the long free paths of sound waves, any electrons' heat and a film's interfaces are left out.", "known_error": "It usually reads low, and it failed its check on films. For about 55 bulk oxide glasses at room temperature, it gave a median 0.8 of the measured value, and 0.65 to 1.1 for eight in ten. About a quarter of those were measured as diffusivities, which we multiplied by our own heat capacities. For 19 oxide and nitride films the median was 0.8 too, but that range was 0.5 to 1.6, and it predicted the changes between one laboratory's films no better than assuming none. In–Zn and In–Ga–Zn oxides read 0.45 to 0.75, and no oxide of Hf or Zr could be checked. Other temperatures are nearly unchecked, and the cold values can be much lower still, as Si₃N₄'s was at 100 K.", "at_300_k_w_per_m_k": 0.756, "along_x_y_and_z_at_300_k_w_per_m_k": [0.723, 0.771, 0.776], "by_temperature_w_per_m_k": {"100 K": 0.381, "150 K": 0.521, "200 K": 0.625, "250 K": 0.701, "300 K": 0.756, "400 K": 0.826, "500 K": 0.866, "600 K": 0.89}}, "dielectric_response": {"method": "Perturbation theory in r²SCAN+rVV10 by our DFT code, on a shifted 2×2×2 mesh, with the ions' part from the harmonic modes at Γ. One soft mode can dominate that part in a cell.", "known_error": "These weren't themselves checked against measurements. In 356 oxide cells both constants were a median 2% above those of a method in VASP, whose static constant erred by about 25% against measured oxides. That one was 1.6 to 1.8 times too high for five of nine films with much La or Zr, and only 0.4 to 0.6 of the four highest measured constants, those of Nb₂O₅, SrTa₂O₆, LaLuO₃ and a bismuth borate.", "electronic_dielectric_constant": 4.29, "static_dielectric_constant": 19.4, "mean_born_charges_e": {"O": -2.46, "Ta": 5.72, "Y": 4.02, "Zr": 5.21}}, "run_times": ["r²SCAN+rVV10 relaxation, perturbation theory with a field and Allen–Feldman sums in our DFT code (97 atoms): 512 s on 16 vCPUs (AMD EPYC)."]}